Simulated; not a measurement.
{"title": "On chlorinated monoclinic HfO₂(-111), with 9.2 Cl per nm², one Hf atom takes 3 H in exchange for the surface's halide", "sort": "ligand exchange", "process": "A model of a step in thermal atomic layer etching. Materials and reagents are varied systematically, so this pair needn't be a known or workable etch.", "surface": "chlorinated monoclinic HfO₂(-111), with 9.2 Cl per nm². The reacting atom is one of the top Hf atoms, chosen for its bonds to Cl. As prepared it has 4 O and 3 Cl as neighbours, of which no Cl is terminal. But the starting surface here is a rebuilt form that a search found, 0.76 eV below the prepared one in r²SCAN+rVV10, in which the Hf atom has already come out onto the surface, 3.2 Å from its site, and has 5 Cl and 1 O as neighbours. Some O and Cl have also changed sites.", "notation": "Each energy is that of its equation's right side less the left, so it's negative where energy is released. What isn't in square brackets is a gas.", "series": [{"series": "On surfaces of HfO₂ that end in a halide, a metal atom takes 3 H in exchange for the surface's halide", "what_changes": "the face or the site", "here": "chlorinated monoclinic HfO₂(-111), with 9.2 Cl per nm²"}, {"series": "On chlorinated monoclinic HfO₂(-111), with 9.2 Cl per nm², one Hf atom takes 3 of an anionic ligand in exchange for the surface's halide", "what_changes": "the ligand", "here": "H"}, {"series": "On chlorinated monoclinic HfO₂(-111), with 9.2 Cl per nm², one Hf atom takes one H after another", "what_changes": "their number", "here": 3}], "method": {"slab": "The slab was cut from the bulk crystal, with 3 trilayers, of which the lowest is held. Some of the top layer's O were each exchanged for two Cl, at places that were sought with the learned potential PET-MAD and ranked in r²SCAN+rVV10. Its back has the same ending, which is held too. For this record DFT relaxed all but the 42 held atoms of the slab's 120 (Hf₃₆O₆₀Cl₂₄), in a periodic cell of 11.87 by 12.09 Å at 114° (1.31 nm²) that is 30 Å high.", "dft": "Plane-wave PAW DFT in our DFT code, with a cutoff of 570 eV (around which the plane waves fade out), the Γ point alone, Gaussian smearing of 0.02 eV and a dipole correction. Each gas is one molecule in a box, at the same cutoff. Structures were converged on r²SCAN+rVV10's own forces, to 0.03 eV/Å unless a doubt says otherwise, by our optimiser, in which a learned potential only chooses the next point. Each energy is then a single point with a search for lower electronic states, magnetic ones included. The values in HSE06-D3(BJ), rev-vdW-DF2, RPBE and ωB97M-V are such single points on r²SCAN+rVV10's structures, and not those methods' own minima or saddles. RPBE has no dispersion term, so can put a state that dispersion binds, as it does a large adsorbed molecule, far too high.", "search": "Each changed surface was searched with the potential PET-MAD-S 1.6, learned from r²SCAN without spin, with D3(BJ) added, in 288 to 864 relaxations from random starts, short hot dynamics, ligands placed anew and hops of anions. Only forms in which every ligand is whole and bonded to the reacting atom, and no other metal atom has moved by over 1.6 Å, were counted. Those counts include a deeper search, from new starts and with more moves of anions, for the starting surface, the surface with 2 H on its Hf atom and 2 Cl fewer, the surface with 3 H on its Hf atom and 3 Cl fewer and the surface without its Hf atom and 4 Cl. The prepared surface stays the start unless DFT puts another form over 0.1 eV lower. The vacancy was also searched without the limit on moves, which gained 0.1 eV at most. More starts were then made from these states' forms and their relatives' (with other ligands, or more or fewer, on this slab or a like one), and most were first relaxed and ranked with a second learned potential. Such a start led DFT to the given form of [the starting surface] and [the surface with 2 H on its Hf atom and 2 Cl fewer]. This record's counts and times leave out that ranking, and the starts that weren't kept. Molecules' shapes and spins were searched with the learned potential OrbMol-v2. DFT relaxed the lowest one or few of each, and its own lowest is given. A lower form may exist."}, "known_errors": ["This sort missed our check against the temperatures at which chlorosilanes and TiCl₄ begin to etch fluoride powders, which tests only an order. Over 17 cases, the energy of an atom's whole removal from one flat face in r²SCAN+rVV10 put 28 of 38 like pairs (74%) in the measured order, where the mark was 75% and chance gives 50%. Those cases rest on seven slabs, and no other ligand or sort of surface was tested.", "A search with twice the effort and another seed led DFT to a form of one of the changed surfaces over 0.1 eV lower in 11 of 46 repeated cases (by up to 1.33 eV). Those repeats were made without any deeper search. On halides, slabs with 1.5 to 2.1 times the atoms changed 12 cases' energies by 0.076 eV on average (2.1% of their mean size), and by at most 0.22. VASP, on the same structures and where it found the same total moments, changed 26 cases' energies by 0.035 eV on average (1.3% of their mean size), and by at most 0.18. A finer k-mesh changed 24 cases' energies by 0.007 eV on average (0.2% of their mean size), and by at most 0.08.", "With two or more ligands on the atom, one search alone can miss a far lower form. ", "Molecules and crystals passed our check of the changes between like cases, against measured or tabulated enthalpies, which include the vibrations that these energies lack. r²SCAN+rVV10's mean errors, with their shares of the enthalpies' mean size, were 0.17 eV (5%) for 19 sublimations of halides, 0.10 eV (9%) for 13 gaseous dimers and adducts, 0.31 eV (33%) for 9 gas reactions that each exchange two to four F for Cl (half of it from InF₃ alone) and 0.33 eV (35%) for 4 reactions that form gaseous acetylacetonates. In the first two groups its values mostly lie above the enthalpies. On r²SCAN+rVV10's structures the four shares were 4, 8, 50 and 52% in HSE06-D3(BJ); 11, 10, 39 and 46% in rev-vdW-DF2; 43, 42, 41 and 53% in RPBE; 4, 5, 35 and 24% in ωB97M-V.", "Energies are electronic ones, extrapolated to no smearing, with no zero-point, thermal or entropy terms and no spin–orbit coupling. They hold for this slab and coverage, and the slab's size wasn't varied for this case.", "These are differences between minima. No barrier was calculated, nor any decomposition of the ligands, and each gas is the one written molecule, though some would condense or form larger ones."], "doubts": ["Its Cl are crowded, as close as about 3 Å, so taking one off also releases strain."], "values": [{"quantity": "energy to take up the last ligand from its acid", "definition": "[the surface with 2 H on its Hf atom and 2 Cl fewer] + H₂ → [the surface with 3 H on its Hf atom and 3 Cl fewer] + HCl", "eV": {"r²SCAN+rVV10": 0.85, "HSE06-D3(BJ)": 0.79, "rev-vdW-DF2": 0.73, "RPBE": 0.03, "ωB97M-V": 0.78}, "agreement": "The 4 methods with dispersion agree on the sign, and span 0.12 eV, or 14% of r²SCAN+rVV10's value."}, {"quantity": "energy for the atom to leave with its ligands", "definition": "[the surface with 3 H on its Hf atom and 3 Cl fewer] → [the surface without its Hf atom and 4 Cl] + HfH₃Cl", "eV": {"r²SCAN+rVV10": 5.68, "HSE06-D3(BJ)": 5.84, "rev-vdW-DF2": 5.14, "RPBE": 3.56, "ωB97M-V": 5.66}, "agreement": "The 4 methods with dispersion agree on the sign, and span 0.70 eV, or 12% of r²SCAN+rVV10's value. RPBE, without dispersion, has the same sign as r²SCAN+rVV10."}, {"quantity": "energy for the atom to leave as its plain halide", "definition": "[the starting surface] → [the surface without its Hf atom and 4 Cl] + HfCl₄", "eV": {"r²SCAN+rVV10": 2.27, "HSE06-D3(BJ)": 2.53, "rev-vdW-DF2": 1.85, "RPBE": 0.02, "ωB97M-V": 2.51}, "agreement": "The 4 methods with dispersion agree on the sign, and span 0.68 eV, or 30% of r²SCAN+rVV10's value."}, {"quantity": "energy of the whole removal from this site", "definition": "[the starting surface] + 3 H₂ → [the surface without its Hf atom and 4 Cl] + HfH₃Cl + 3 HCl", "eV": {"r²SCAN+rVV10": 8.8, "HSE06-D3(BJ)": 8.64, "rev-vdW-DF2": 8.15, "RPBE": 5.92, "ωB97M-V": 8.57}, "agreement": "The 4 methods with dispersion agree on the sign, and span 0.65 eV, or 7% of r²SCAN+rVV10's value. RPBE, without dispersion, has the same sign as r²SCAN+rVV10."}], "notes": ["In the search for the surface with 2 H on its Hf atom and 2 Cl fewer, the learned potential met a form 0.59 eV below the given one, in which a ligand broke up or bonded to another atom than a metal's, and which DFT didn't calculate. That potential is unreliable where electrons pass to such a metal: it put a hydride on ZrF₄ 2.2 eV lower with its H moved to an F, which in r²SCAN+rVV10 is 2.7 eV higher.", "With 2 H, a form with a ligand on a neighbouring atom may lie lower.", "With 2 H, 1 H lies under the surface, and no way there was calculated. So that state's energy isn't that of binding on top.", "With 2 H, 1 of the surface's own O has changed site. That state's energy includes this, on which the methods can differ much.", "With 2 H, the Hf atom has sunk back towards the slab, which undoes part of the rebuilding.", "In the search for the surface with 3 H on its Hf atom and 3 Cl fewer, the learned potential met a form 0.77 eV below its own lowest, in which a ligand broke up or bonded to another atom than a metal's, and which DFT didn't calculate. That potential is unreliable where electrons pass to such a metal: it put a hydride on ZrF₄ 2.2 eV lower with its H moved to an F, which in r²SCAN+rVV10 is 2.7 eV higher.", "With 3 H, a form with a ligand on a neighbouring atom may lie lower.", "With 3 H, 3 H lie under the surface, and no way there was calculated. So that state's energy isn't that of binding on top.", "With 3 H, 1 of the surface's own O has changed site. That state's energy includes this, on which the methods can differ much.", "With 3 H, the Hf atom has sunk back towards the slab, which undoes part of the rebuilding.", "Around the vacancy, 1 of the surface's own O has changed site. That state's energy includes this, on which the methods can differ much."], "states": {"about": "All of these are r²SCAN+rVV10's, unless a key names another method. An atom's number is its place in the cell, and a bonded neighbour is any atom within about 1.3 times the sum of the covalent radii. A slab's gap and edges are those of the whole thin slab at its k-points, surface states and underside included, so they aren't the material's own. Where a molecule has no bound empty level, its LUMO is a state of its box. The dipole is the whole cell's, and is positive where its positive end is on top. Numbers differ from state to state. Positions are those of the reacting atom, its ligands and their bonded neighbours, or of the atoms around a vacancy, with the vacuum along +z.", "each": [{"state": "the starting surface", "formula": "Hf₃₆O₆₀Cl₂₄", "other_starts_relaxed_by_dft_lie_higher_by_eV": [0.72, 0.72, 0.75, 0.76], "bonded_neighbours_Å": {"Hf107": "O104 2.06, Cl109 2.29, Cl110 2.34, Cl120 2.50, Cl114 2.52, Cl116 2.86"}, "bonds_that_tie_it_to_the_surface_Å": {"Hf107": [2.06, 2.5, 2.52, 2.86]}, "bader_charges_e": {"Hf107": 2.5}, "gap_eV": {"r²SCAN+rVV10": 3.55, "HSE06-D3(BJ)": 4.51}, "band_edges_from_the_vacuum_eV": {"r²SCAN+rVV10": {"highest_filled": -7.9, "lowest_empty": -4.36}, "HSE06-D3(BJ)": {"highest_filled": -8.5, "lowest_empty": -4.0}}, "dipole_e_Å": -0.1, "positions_Å": "O104 6.71 9.08 15.71; Hf107 6.29 8.54 17.65; Cl109 7.94 8.76 19.23; Cl110 4.61 7.65 19.00; Cl114 7.03 6.25 16.92; Cl116 3.93 8.69 16.04; Cl120 5.54 10.93 17.63"}, {"state": "the surface with 2 H on its Hf atom and 2 Cl fewer", "formula": "Hf₃₆H₂O₆₀Cl₂₂", "other_starts_relaxed_by_dft_lie_higher_by_eV": [0.59, 0.59, 0.91, 0.98, 1.01, 1.29], "bonded_neighbours_Å": {"Hf107": "H119 1.95, H120 2.03, O80 1.95, O84 2.06, Cl112 2.53, Cl114 2.56, Cl109 2.58"}, "bonds_that_tie_it_to_the_surface_Å": {"Hf107": [1.95, 2.06, 2.53, 2.56, 2.58]}, "ligands'_bonds_to_metal_atoms_Å": ["H: H119–Hf95 2.27, H119–Hf100 2.14, H119–Hf107 1.95", "H: H120–Hf88 2.09, H120–Hf101 2.12, H120–Hf107 2.03"], "rise_from_its_starting_place_Å": -2.54, "bader_charges_e": {"Hf107": 2.49, "H119": -0.6, "H120": -0.61, "sum over the ligands": -1.21}, "gap_eV": {"r²SCAN+rVV10": 3.44, "HSE06-D3(BJ)": 4.38}, "dipole_e_Å": -0.06}, {"state": "the surface with 3 H on its Hf atom and 3 Cl fewer", "formula": "Hf₃₆H₃O₆₀Cl₂₁", "other_starts_relaxed_by_dft_lie_higher_by_eV": [0.0, 0.0, 1.72, 1.86, 1.86, 1.92], "bonded_neighbours_Å": {"Hf107": "O104 1.97, O84 2.08, H120 1.97, H118 2.06, H119 2.07, Cl110 2.48, Cl109 2.58"}, "bonds_that_tie_it_to_the_surface_Å": {"Hf107": [1.97, 2.08, 2.48, 2.58]}, "ligands'_bonds_to_metal_atoms_Å": ["H: H118–Hf95 2.26, H118–Hf100 2.18, H118–Hf107 2.06", "H: H119–Hf94 2.19, H119–Hf101 2.25, H119–Hf107 2.07", "H: H120–Hf88 2.05, H120–Hf101 2.04, H120–Hf107 1.97"], "rise_from_its_starting_place_Å": -2.6, "bader_charges_e": {"Hf107": 2.5, "H118": -0.61, "H119": -0.62, "H120": -0.6, "sum over the ligands": -1.84}, "gap_eV": {"r²SCAN+rVV10": 3.52, "HSE06-D3(BJ)": 4.47}, "band_edges_from_the_vacuum_eV": {"r²SCAN+rVV10": {"highest_filled": -7.9, "lowest_empty": -4.38}, "HSE06-D3(BJ)": {"highest_filled": -8.5, "lowest_empty": -4.03}}, "dipole_e_Å": -0.04, "positions_Å": "O84 3.28 7.29 13.79; Hf88 2.13 9.06 14.37; Hf94 8.40 9.38 14.61; Hf95 1.95 5.69 14.60; Hf100 4.53 3.20 14.95; Hf101 5.18 10.71 14.86; O104 6.05 6.47 13.62; Hf107 4.93 7.24 15.05; Cl109 2.95 6.97 16.68; Cl110 6.69 6.40 16.58; H118 4.16 5.34 14.89; H119 6.31 8.76 14.83; H120 4.07 9.02 15.04"}, {"state": "H₂", "formula": "H₂", "bonded_neighbours_Å": {"H1": "H2 0.74"}, "bader_charges_e": {"H1": 0.0, "H2": 0.0}}, {"state": "HCl", "formula": "HCl", "bonded_neighbours_Å": {"H1": "Cl2 1.28"}, "bader_charges_e": {"H1": 0.29, "Cl2": -0.29}}, {"state": "the surface without its Hf atom and 4 Cl", "formula": "Hf₃₅O₆₀Cl₂₀", "other_starts_relaxed_by_dft_lie_higher_by_eV": [0.0, 0.34, 0.34, 0.5], "bonded_neighbours_Å": {"Cl115": "Hf94 2.48, Hf101 2.60", "O104": "Hf88 1.93, Hf101 1.98", "Hf101": "O104 1.98, O98 1.98, O77 2.00, O93 2.15, O87 2.29, Cl115 2.60", "Hf94": "O99 2.06, O85 2.11, O82 2.12, O93 2.16, O73 2.22, Cl115 2.48, Cl111 2.68", "Cl108": "Hf59 2.53, Hf89 2.55", "Cl109": "Hf95 2.54, Hf100 2.62", "Hf89": "O105 2.04, O80 2.05, O85 2.20, O83 2.25, O71 2.34, Cl114 2.38, Cl108 2.55", "Hf88": "O104 1.93, O84 2.08, O92 2.14, O79 2.20, O72 2.24, O87 2.26, Cl113 2.69"}, "gap_eV": {"r²SCAN+rVV10": 3.48, "HSE06-D3(BJ)": 4.45}, "dipole_e_Å": 0.34, "positions_Å": "Hf88 2.24 9.04 14.48; Hf89 7.80 5.41 14.71; Hf94 8.46 9.37 14.71; Hf101 5.12 10.62 14.81; O104 3.85 9.27 15.52; Cl108 5.81 6.82 13.96; Cl109 3.71 5.14 16.27; Cl115 6.57 9.03 16.29"}, {"state": "HfH₃Cl", "formula": "HfH₃Cl", "bonded_neighbours_Å": {"Hf1": "H2 1.82, H3 1.82, H4 1.82, Cl5 2.29"}, "bader_charges_e": {"Hf1": 2.25, "H2": -0.55, "H3": -0.55, "H4": -0.55, "Cl5": -0.61}, "homo_lumo_gap_eV": {"r²SCAN+rVV10": 4.76, "HSE06-D3(BJ)": 5.73}, "positions_Å": "Hf1 8.04 8.09 8.20; H2 6.56 7.75 9.21; H3 8.91 6.53 7.84; H4 7.55 8.89 6.64; Cl5 9.43 9.49 9.36"}, {"state": "HfCl₄", "formula": "HfCl₄", "bonded_neighbours_Å": {"Hf1": "Cl5 2.30, Cl4 2.30, Cl2 2.30, Cl3 2.30"}, "bader_charges_e": {"Hf1": 2.39, "Cl5": -0.6}}]}, "run_times": ["r²SCAN+rVV10 relaxation in our DFT code, with the learned potential PET-MAD choosing the steps, 31 runs (115 to 120 atoms): 49 to 311 s each on 16 vCPUs (AMD EPYC, AMD EPYC 9755, Intel Xeon).", "r²SCAN+rVV10 single point in our DFT code, with a search for lower electronic states, 31 runs (115 to 120 atoms): 109 to 491 s each on 16 vCPUs (AMD EPYC, AMD EPYC 9755, Intel Xeon, Intel Xeon 6975P-C).", "search for low forms with the learned potential PET-MAD and D3(BJ), 8 runs (115 to 120 atoms): 905 to 7,346 s each on 16 vCPUs (AMD EPYC, Intel Xeon).", "search for low forms with the learned potential PET-MAD and D3(BJ), 3 runs (115 to 120 atoms): 1,703 to 2,134 s each on 32 vCPUs (AMD EPYC, Intel Xeon).", "rev-vdW-DF2 single point in our DFT code, with a search for lower electronic states, 5 runs (115 to 120 atoms): 59 to 175 s each on 16 vCPUs (AMD EPYC, AMD EPYC 9755, Intel Xeon).", "RPBE single point in our DFT code, with a search for lower electronic states, 5 runs (115 to 120 atoms): 42 to 152 s each on 16 vCPUs (AMD EPYC, AMD EPYC 9755, Intel Xeon 6975P-C).", "HSE06-D3(BJ) single point in our DFT code, with a search for lower electronic states, 3 runs (120 atoms): 22 to 23 s each on one H100.", "ωB97M-V single point in our DFT code, with a search for lower electronic states, 3 runs (120 atoms): 64 to 77 s each on one H100.", "search for a molecule's low forms with the learned potential OrbMol-v2, 4 runs (2 to 5 atoms): 9 to 16 s each on 8 vCPUs (AMD EPYC, Intel Xeon).", "r²SCAN+rVV10 relaxation of a molecule in our DFT code, with the learned potential OrbMol-v2 choosing the steps, 4 runs (2 to 5 atoms): 10 to 35 s each on 16 vCPUs (AMD EPYC, Intel Xeon).", "r²SCAN+rVV10 single point of a molecule in our DFT code, with a search for lower electronic states, 4 runs (2 to 5 atoms): 37 to 164 s each on 8 vCPUs (AMD EPYC, Intel Xeon).", "rev-vdW-DF2 single point of a molecule in our DFT code, with a search for lower electronic states, 4 runs (2 to 5 atoms): 16 to 52 s each on 8 vCPUs (AMD EPYC, Intel Xeon).", "RPBE single point of a molecule in our DFT code, with a search for lower electronic states, 4 runs (2 to 5 atoms): 8 to 24 s each on 8 vCPUs (AMD EPYC, Intel Xeon).", "HSE06-D3(BJ) single point of a molecule in our DFT code, with a search for lower electronic states, 3 runs (2 to 5 atoms): 17 to 59 s each on 8 vCPUs (AMD EPYC, Intel Xeon).", "ωB97M-V single point of a molecule in our DFT code, with a search for lower electronic states, 3 runs (2 to 5 atoms): 60 to 179 s each on 8 vCPUs (AMD EPYC, Intel Xeon).", "HSE06-D3(BJ) single point in our DFT code, with a search for lower electronic states (115 atoms): 23 s on one H200.", "ωB97M-V single point in our DFT code, with a search for lower electronic states (115 atoms): 60 s on one H200.", "HSE06-D3(BJ) single point of a molecule in our DFT code, with a search for lower electronic states (5 atoms): 12 s on one H100.", "ωB97M-V single point of a molecule in our DFT code, with a search for lower electronic states (5 atoms): 16 s on one H200.", "HSE06-D3(BJ) single point in our DFT code, with a search for lower electronic states (115 atoms): 547 s on 16 vCPUs (AMD EPYC).", "ωB97M-V single point in our DFT code, with a search for lower electronic states (115 atoms): 2,744 s on 16 vCPUs (AMD EPYC)."]}